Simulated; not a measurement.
{"formula": "Mo3Al8", "space_group": "C2/m", "property": "dilute substitutional solute", "of": {"solute": "Zr"}, "method": {"name": "r²SCAN supercell, relaxed in a fixed cell and corrected for its strain", "program": "dft", "known_error": "In pure non-magnetic metals, plain r²SCAN missed 22 measured heats of solution by 0.13 eV on average and up to 0.5, 32 changes of volume by 0.6 Å³ and up to 3.8, with transition metals' the worst, and 18 bindings with a vacancy by 0.07 eV and up to 0.2, and all three heats at saturation were 0.3 to 0.7 eV too high; no compound was checked."}, "notes": ["One atom of Zr took the place of one of Mo or Al in a supercell of 66 atoms that repeats every 9.9 Å, and the atoms were relaxed in the fixed cell. Each of six unlike sites was calculated.", "An element's sites are numbered in the order in which the structure lists them."], "caution": "Some of these results are doubtful; see the notes after them.", "structure": {"cell": {"a": 9.174, "b": 3.632, "c": 10.027, "beta": 100.9}, "sites": [["Mo", "2a", 0, 0, 0], ["Mo", "4i", 0.0947, 0, 0.6595], ["Al", "4i", 0.1865, 0, 0.2777], ["Al", "4i", 0.2723, 0, 0.9098], ["Al", "4i", 0.3681, 0, 0.5418], ["Al", "4i", 0.4604, 0, 0.1795]], "relaxed_in": "r²SCAN", "starting_structure": "a calculated one from the Materials Project"}, "values": {"replaces": "Mo", "site": ["Mo", "2a", 0, 0, 0], "heat_of_solution_from_its_element_eV": -0.39, "chemical_potential_of_the_replaced_atom_for_that_heat_from_its_element_eV": -0.94, "replaces_at_saturation": "Al", "site_at_saturation": ["Al", "4i", 0.3681, 0, 0.5418], "heat_of_solution_at_saturation_eV": 1.12, "change_of_volume_Å3_per_solute_atom": 8.4}, "ground_state": {"method": "r²SCAN", "program": "dft", "energy_above_hull_meV_per_atom": 0, "magnetic_order": "none"}, "notes_on_the_results": {"notes": ["Its heat of solution on Mo1 is −0.39 eV, counted from ω-Zr (space group P6/mmm, lower in r²SCAN than its usual form), so dissolving it gives off heat. That is for the growth of the host that favours the solute most, with a chemical potential, counted from the element at 0 K, of −0.94 eV for Mo, in equilibrium with solid MoAl₃ from the Materials Project. The heat would be −0.21 eV on Mo2, 0.17 eV on Al3, 0.74 eV on Al4, 0.92 eV on Al1 and 1.89 eV on Al2, in the growth that favours each. So those differences needn't be site preferences. The Zr prefers the site of Mo1 to that of Al3 by 0.85 eV where the host is grown poorest in Mo, and the site of Al3 to that of Mo1 by 0.18 eV where it is poorest in Al. At saturation the heat on Al3 is 1.12 eV, with chemical potentials, counted from the elements at 0 K, of −0.94 eV for Zr and −0.44 eV for Al, in equilibrium with solid Mo₃Al from the Materials Project and solid ZrAl₂ from the Materials Project. The higher the heat at saturation, the less dissolves.", "With the Zr on Mo1, relaxing moves the nearest atoms: 12 Al by 0.03 Å outwards on average. The Zr stays on the site, and as nearest neighbours has 12 Al at 2.67 to 2.99 Å. By the cell's stress and the host's bulk modulus, each atom of Zr would swell the crystal by 8.4 Å³, or 56% of a mean atom's volume. For the fixed cell's strain, 0.02 eV has been taken off its energy there. The Zr has next to no moment.", "On Mo2 the Zr would change the volume by +8.9 Å³, and has 11 Al at 2.69 to 2.95 Å and 1 Mo at 3.08 Å. On Al3 it would change the volume by +9.4 Å³, and has 7 Al at 2.79 to 3.03 Å and 5 Mo at 2.81 to 2.93 Å. On Al4 it would change the volume by +9.6 Å³, and has 4 Mo at 2.68 to 2.77 Å and 8 Al at 2.80 to 2.96 Å. On Al1 it would change the volume by +10.6 Å³, and has 8 Al at 2.73 to 2.97 Å and 4 Mo at 2.74 to 3.14 Å.", "No site between the atoms was calculated. Each cell was relaxed again after the Zr had been pushed 0.3 Å off its place, so that no symmetry could hold it. That gained no more than 0.02 eV. A lower form may still have been missed. Zero-point motion and the entropy of vibrations are left out.", "Only the neutral solute was calculated. The host's bands only touch or overlap slightly, so the real crystal may have a gap, and a charged solute may then cost less.", "The remaining notes are on the crystal's structure and ground state.", "The ground state's bands, in r²SCAN, touch or overlap only slightly, and that functional can close a real gap."]}, "run_times": {"this_property": ["Choice of a supercell: 2 s on 16 vCPUs (AMD EPYC).", "r²SCAN single point, 15 runs: from 21 s (11 atoms, 960 k-points) to 3.1 min (66 atoms, 160 k-points) on 16 vCPUs (AMD EPYC), summing to 21 min.", "r²SCAN relaxation in a fixed cell, 18 runs (66 atoms, 18 k-points): from 23 s (5 steps) to 55 s (6 steps) on 16 vCPUs (AMD EPYC), summing to 11 min.", "Together these used 8.4 vCPU-hours.", "Its runs, timed or not, include those on the perfect crystal, but not any shared ones behind its elements' energies and its competing phases."]}}